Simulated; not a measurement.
{"material": "amorphous SiO₂/largely crystalline HfO₂ with an oxide layer of 75% P and 25% In", "family": "dipole layers between amorphous silica and largely crystalline hafnia", "design": {"dopant": "P", "codopant": "In", "share": 25}, "added_cations_1e14_per_cm2": {"In": 1.81, "P": 5.44}, "method": "Learned potentials made this structure. NEP89 quenched the two films, and PET-MAD relaxed them, and then, with every mass set to 25 u, melted the middle of the stack at 5000 K, held it at 3200 K for 4.5 ps, cooled it to 1400 K in 9 ps and then to 100 K, and relaxed it. r²SCAN at 500 eV (PAW, Γ point, dipole correction) then relaxed it for up to 12 steps, towards 0.12 eV/Å. Atoms tagged 0 stayed where the potentials put them, and those tagged 2 moved as one body. The undoped stacks' and crystalline oxides' values were calculated beforehand in the DFT code, with the same PAW files. A threshold shift is the vacuum step of a blank, which is the same stack with a layer of HfO₂, less this stack's. In trials with P alone, no chain of bonds joined the silica to the hafnia in 3 of 16 cells. The shift of such a cell is that of two separate faces with the oxide between them, and not of a bonded gate stack.", "check_against_measurements": "This method missed its check: for six elements, differences between mean shifts were 0.32 V off, where 0.25 was allowed and predicting no change gives 0.44. That supports a large change's direction, and not its size. The other quantities are unchecked. No measured shift was compared for In. No measured shift was compared for P.", "limits": "There is no silicon channel, gate metal or fixed charge, and the layer was put at the interface by hand. The potentials have no explicit long-range electrostatics. PET-MAD's energies favour large dipoles more than r²SCAN's do, so it probably exaggerates differences between layers. The slab's free faces can set its gap. The melt's height is fixed by an assumed volume for each oxide, which the added thickness mostly repeats.", "note": "This is one small glass. Its step scatters from glass to glass by 0.6 to 1.2 V, depending on the layer, so only the mean of many is a prediction. A state's shares are as the DFT code divides it among the atoms, and another division would give other shares.", "zero_of_the_shifts": "The blank only adds HfO₂ to HfO₂, which should shift nothing, yet its vacuum step lies 0.26 ± 0.05 V from that of the stack with no layer, for an unknown cause. So the zero of these shifts is unsure by about that much, and those from the blank were mostly more negative than the measured ones.", "threshold_shift_of_all_cells_V": {"mean": -0.354, "standard_error": 0.098, "cells": 124, "mean_from_the_stack_with_no_layer": -0.081}, "r2SCAN": {"vacuum_step_hafnia_less_silica_eV": -0.811, "slab_gap_eV": 2.753, "highest_filled_state_shares": {"O": 0.95, "Si": 0.0, "Hf": 0.05, "P": 0.0, "In": 0.0}, "lowest_empty_state_shares": {"O": 0.5, "Si": 0.02, "Hf": 0.02, "P": 0.05, "In": 0.41}, "threshold_shift_V": -0.748, "largest_force_left_eV_per_angstrom": 0.07, "dopants": {"In": {"effective_coordination_number": 4.85, "oxygen_bond_angstrom": 2.157, "share_of_its_oxygens_on_Si": 0.1, "share_of_its_oxygens_on_Hf": 0.3}, "P": {"effective_coordination_number": 3.93, "oxygen_bond_angstrom": 1.542, "share_of_its_oxygens_on_Si": 0.0, "share_of_its_oxygens_on_Hf": 0.65}}, "Si_O_Si_bridges": 48, "oxygens_on_one_Si": 0, "O_O_bonds": 0}, "structure_from_the_learned_potentials": {"cell_angstrom": [10.5, 10.5, 30.0], "elements": "O O Si O O O O Si Si O O Si O O O Si O O Si Si Si O O Si O O O Si O O Si Si O O O O O Si Si O O O Si Si O O Si O O Si O O O O O O O O O Si O Si Si O O O O Si Si O O Si O Hf O Hf O Hf Hf O O Hf Hf O O O O Hf O O O O O O O Hf O Hf O Hf O Hf O O Hf O O Hf O O O Hf O Hf O O O O O Hf O O O Hf O O O O Hf Hf O Hf Hf Hf O O O Hf O O O O O Hf P O In O P O O P O O O O O O O O P In O O O O O O P P", "tags": "01110100010100111001001000001100110001001010111011101010000110101111011111221112112122221122211211111212211122222222111112111212122112122221122211111111111111111111111111", "positions_angstrom": [[2.293, 9.936, 7.15], [7.781, 0.509, 10.015], [5.137, 7.584, 12.001], [3.04, 5.415, 10.647], [10.026, 10.475, 7.356], [9.457, 7.062, 12.108], [7.614, 9.796, 6.047], [3.198, 8.731, 6.556], [0.568, 2.601, 8.624], [4.056, 1.383, 12.709], [9.346, 1.275, 5.259], [3.994, 0.037, 11.613], [1.461, 1.271, 8.631], [9.196, 4.045, 5.39], [8.141, 2.606, 11.453], [6.382, 6.098, 9.731], [6.681, 7.487, 12.568], [6.15, 9.936, 8.202], [1.002, 10.329, 8.05], [7.071, 3.83, 11.563], [3.392, 6.002, 7.432], [3.493, 7.612, 7.709], [7.749, 5.044, 12.383], [0.441, 7.893, 5.756], [5.853, 1.203, 6.241], [0.282, 7.858, 7.397], [1.754, 5.787, 7.499], [6.083, 5.442, 6.698], [7.763, 6.708, 10.307], [5.093, 0.382, 10.478], [0.398, 6.431, 8.208], [9.341, 2.633, 6.179], [6.424, 4.521, 10.213], [5.762, 3.256, 12.341], [2.081, 8.043, 5.484], [0.166, 2.857, 7.082], [4.703, 9.292, 6.074], [3.034, 4.152, 9.669], [6.062, 10.117, 6.586], [10.09, 9.16, 5.175], [3.257, 4.053, 12.842], [6.029, 2.026, 8.702], [2.912, 5.576, 12.246], [9.2, 10.286, 5.95], [0.816, 9.481, 9.399], [1.52, 3.732, 9.276], [0.928, 10.011, 10.921], [9.614, 5.577, 7.612], [10.182, 0.565, 11.233], [4.207, 2.958, 12.075], [9.715, 2.416, 9.478], [6.267, 6.156, 8.141], [4.078, 6.594, 12.758], [4.55, 5.86, 6.231], [2.443, 0.094, 11.182], [10.116, 6.56, 5.244], [7.469, 5.895, 5.925], [5.995, 3.833, 6.702], [8.076, 2.392, 7.159], [6.275, 0.564, 9.381], [4.508, 9.106, 12.202], [9.087, 5.544, 6.036], [8.968, 1.495, 10.576], [3.85, 4.76, 8.402], [0.884, 8.617, 11.715], [1.424, 6.182, 12.351], [5.235, 7.044, 10.451], [0.423, 7.088, 11.44], [6.465, 2.39, 7.184], [2.184, 0.112, 14.314], [0.419, 6.625, 9.83], [7.94, 6.602, 11.94], [9.844, 4.793, 18.651], [8.211, 1.295, 20.822], [4.659, 0.423, 22.816], [8.151, 1.684, 24.395], [4.433, 2.002, 18.782], [8.182, 5.28, 20.529], [8.204, 8.64, 20.041], [6.397, 2.836, 24.824], [1.732, 5.282, 19.232], [5.9, 3.451, 19.527], [9.897, 4.27, 23.292], [9.913, 4.372, 21.156], [4.658, 5.672, 22.81], [9.904, 0.394, 24.769], [1.147, 0.428, 22.811], [4.653, 6.932, 24.392], [0.479, 0.446, 16.129], [6.903, 7.055, 20.711], [9.906, 8.085, 24.822], [8.154, 8.4, 23.009], [4.655, 8.399, 23.003], [0.046, 9.116, 14.543], [10.306, 6.417, 16.478], [4.651, 1.685, 24.395], [6.445, 9.526, 21.158], [5.142, 7.962, 20.616], [6.39, 4.432, 21.167], [4.341, 0.648, 20.668], [0.283, 4.874, 14.467], [1.148, 1.685, 24.394], [9.527, 8.647, 17.855], [1.148, 3.152, 23.002], [1.15, 6.936, 24.389], [4.38, 9.519, 19.384], [9.349, 6.983, 19.95], [8.454, 3.632, 17.689], [6.407, 0.394, 24.766], [4.65, 3.146, 23.0], [2.9, 5.643, 24.754], [9.903, 9.522, 23.295], [8.146, 5.678, 22.811], [2.899, 4.266, 23.29], [8.148, 3.151, 23.004], [1.142, 5.676, 22.809], [5.932, 1.062, 15.259], [2.906, 9.591, 21.262], [8.062, 3.024, 19.802], [9.9, 0.291, 17.81], [8.294, 0.116, 19.229], [2.901, 8.082, 24.82], [2.61, 1.554, 20.666], [1.172, 0.17, 20.771], [9.744, 9.611, 21.126], [6.401, 5.643, 24.768], [7.118, 4.88, 18.622], [6.401, 8.084, 24.825], [2.864, 9.2, 17.947], [6.406, 9.518, 23.298], [8.159, 0.427, 22.813], [0.52, 3.418, 19.652], [0.193, 6.746, 18.428], [6.399, 4.269, 23.294], [6.121, 1.704, 20.689], [9.898, 2.836, 24.822], [2.901, 0.393, 24.762], [8.152, 6.932, 24.396], [2.9, 2.834, 24.82], [6.557, 8.264, 18.614], [10.285, 1.734, 20.655], [1.153, 8.402, 22.998], [9.897, 5.644, 24.764], [2.904, 9.518, 23.295], [3.132, 5.231, 19.96], [1.969, 8.922, 16.135], [9.039, 8.24, 15.761], [4.616, 8.452, 16.997], [6.066, 8.812, 17.262], [2.058, 2.721, 18.291], [1.808, 7.772, 18.663], [6.797, 0.991, 16.521], [8.766, 6.551, 14.622], [1.139, 10.335, 18.765], [6.806, 2.315, 17.327], [3.641, 6.644, 20.335], [8.784, 4.455, 15.958], [8.243, 0.546, 16.32], [3.76, 2.941, 10.507], [4.243, 4.636, 19.082], [1.169, 9.887, 15.246], [3.82, 1.201, 15.028], [6.968, 8.447, 16.11], [9.948, 2.298, 18.098], [2.826, 4.289, 21.112], [3.763, 2.832, 16.389], [3.175, 0.656, 17.152], [6.094, 10.416, 17.451], [3.31, 2.136, 17.694], [9.725, 5.499, 15.25]]}, "structure_after_r2SCAN": {"cell_angstrom": [10.5, 10.5, 30.0], "elements": "O O Si O O O O Si Si O O Si O O O Si O O Si Si Si O O Si O O O Si O O Si Si O O O O O Si Si O O O Si Si O O Si O O Si O O O O O O O O O Si O Si Si O O O O Si Si O O Si O Hf O Hf O Hf Hf O O Hf Hf O O O O Hf O O O O O O O Hf O Hf O Hf O Hf O O Hf O O Hf O O O Hf O Hf O O O O O Hf O O O Hf O O O O Hf Hf O Hf Hf Hf O O O Hf O O O O O Hf P O In O P O O P O O O O O O O O P In O O O O O O P P", "tags": "01110100010100111001001000001100110001001010111011101010000110101111011111221112112122221122211211111212211122222222111112111212122112122221122211111111111111111111111111", "positions_angstrom": [[2.293, 9.936, 7.15], [7.767, 0.485, 9.998], [5.088, 7.555, 11.963], [3.02, 5.394, 10.64], [10.026, 10.475, 7.356], [9.449, 6.919, 12.089], [7.614, 9.796, 6.047], [3.198, 8.731, 6.556], [0.568, 2.601, 8.624], [3.864, 1.323, 12.612], [9.346, 1.275, 5.259], [3.928, -0.022, 11.52], [1.461, 1.271, 8.631], [9.196, 4.045, 5.39], [8.115, 2.579, 11.418], [6.378, 6.064, 9.748], [6.606, 7.535, 12.557], [6.15, 9.936, 8.202], [1.002, 10.329, 8.05], [6.99, 3.754, 11.509], [3.392, 6.002, 7.432], [3.493, 7.612, 7.709], [7.558, 4.952, 12.405], [0.441, 7.893, 5.756], [5.853, 1.203, 6.241], [0.282, 7.858, 7.397], [1.754, 5.787, 7.499], [6.083, 5.442, 6.698], [7.713, 6.629, 10.433], [5.071, 0.371, 10.456], [0.398, 6.431, 8.208], [9.341, 2.633, 6.179], [6.368, 4.462, 10.161], [5.696, 3.087, 12.244], [2.081, 8.043, 5.484], [0.166, 2.857, 7.082], [4.703, 9.292, 6.074], [3.008, 4.148, 9.644], [6.062, 10.117, 6.586], [10.09, 9.16, 5.175], [3.226, 3.999, 12.809], [6.029, 2.026, 8.702], [2.9, 5.534, 12.237], [9.2, 10.286, 5.95], [0.767, 9.454, 9.369], [1.49, 3.755, 9.257], [0.866, 9.946, 10.899], [9.614, 5.577, 7.612], [10.143, 0.517, 11.221], [4.129, 2.888, 12.013], [9.718, 2.388, 9.475], [6.267, 6.156, 8.141], [4.065, 6.544, 12.747], [4.55, 5.86, 6.231], [2.391, 0.012, 11.078], [10.116, 6.56, 5.244], [7.469, 5.895, 5.925], [5.995, 3.833, 6.702], [8.076, 2.392, 7.159], [6.266, 0.561, 9.374], [4.411, 9.058, 12.132], [9.087, 5.544, 6.036], [8.952, 1.467, 10.56], [3.85, 4.76, 8.402], [0.83, 8.557, 11.698], [1.412, 6.128, 12.374], [5.19, 6.998, 10.425], [0.397, 7.013, 11.443], [6.465, 2.39, 7.184], [1.5, 0.116, 14.004], [0.431, 6.588, 9.826], [7.886, 6.533, 12.119], [9.134, 4.616, 18.27], [7.556, 1.129, 20.501], [3.982, 0.144, 22.48], [7.474, 1.406, 24.059], [3.794, 1.755, 18.484], [7.494, 5.062, 20.198], [7.491, 8.423, 19.798], [5.72, 2.557, 24.488], [1.021, 5.049, 18.89], [5.21, 3.234, 19.22], [9.22, 3.992, 22.956], [9.217, 4.118, 20.804], [3.981, 5.394, 22.474], [9.227, 0.116, 24.433], [0.47, 0.15, 22.475], [3.976, 6.654, 24.056], [-0.161, 0.316, 15.884], [6.192, 6.817, 20.441], [9.229, 7.807, 24.486], [7.477, 8.122, 22.673], [3.978, 8.121, 22.667], [-0.64, 9.108, 14.194], [9.63, 6.292, 16.102], [3.974, 1.406, 24.059], [5.692, 9.29, 20.821], [4.411, 7.701, 20.296], [5.711, 4.191, 20.844], [3.739, 0.362, 20.338], [-0.408, 4.697, 14.124], [0.471, 1.407, 24.058], [8.894, 8.463, 17.505], [0.47, 2.874, 22.666], [0.473, 6.657, 24.053], [3.679, 9.26, 19.026], [8.621, 6.77, 19.598], [7.742, 3.482, 17.295], [5.73, 0.116, 24.43], [3.973, 2.868, 22.664], [2.223, 5.364, 24.418], [9.226, 9.244, 22.959], [7.469, 5.4, 22.476], [2.222, 3.987, 22.954], [7.471, 2.873, 22.668], [0.465, 5.397, 22.473], [5.313, 0.735, 14.946], [2.255, 9.28, 20.926], [7.395, 2.826, 19.434], [9.271, 0.104, 17.571], [7.619, -0.106, 18.955], [2.224, 7.804, 24.484], [2.014, 1.255, 20.376], [0.56, -0.086, 20.451], [9.097, 9.339, 20.798], [5.724, 5.365, 24.432], [6.393, 4.644, 18.279], [5.724, 7.806, 24.489], [2.209, 8.959, 17.553], [5.729, 9.24, 22.962], [7.482, 0.149, 22.477], [-0.203, 3.22, 19.267], [-0.521, 6.571, 18.07], [5.722, 3.991, 22.958], [5.485, 1.483, 20.38], [9.221, 2.558, 24.486], [2.224, 0.115, 24.426], [7.475, 6.654, 24.06], [2.223, 2.556, 24.484], [5.862, 7.986, 18.329], [9.648, 1.47, 20.227], [0.476, 8.124, 22.662], [9.22, 5.366, 24.428], [2.227, 9.24, 22.959], [2.415, 4.976, 19.622], [1.334, 8.805, 15.713], [8.371, 8.227, 15.407], [3.958, 8.191, 16.649], [5.405, 8.519, 16.959], [1.394, 2.458, 18.017], [1.149, 7.514, 18.217], [6.196, 0.657, 16.185], [8.206, 6.514, 14.196], [0.512, 10.078, 18.445], [6.26, 2.002, 16.936], [2.92, 6.386, 20.0], [8.042, 4.426, 15.594], [7.623, 0.143, 15.969], [3.693, 2.904, 10.449], [3.529, 4.384, 18.747], [0.512, 9.827, 14.911], [3.218, 1.055, 14.753], [6.32, 8.115, 15.832], [9.225, 2.134, 17.705], [2.115, 4.031, 20.77], [3.132, 2.652, 16.139], [2.539, 0.45, 16.839], [5.477, 10.125, 17.15], [2.663, 1.914, 17.411], [9.07, 5.385, 14.898]]}, "run_times": ["melt and quench of 2 cells with the learned potential PET-MAD, 64 runs (170 atoms): 2,141 to 4,055 s each on 4 vCPUs (AMD EPYC, Intel Xeon).", "r²SCAN relaxation, 128 runs (170 atoms): 120 to 1,456 s each on 16 vCPUs (AMD EPYC, Intel Xeon).", "HSE06 single point, 4 runs (170 atoms): 403 to 1,291 s each on 16 vCPUs (AMD EPYC, Intel Xeon)."]}